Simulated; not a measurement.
{"formula": "LaPdAuIn2", "space_group": "P4/nmm", "property": "relaxed structure and formation energy", "method": {"name": "r²SCAN", "program": "our DFT code", "known_error": "On alloys and other crystals with few anions or none in our tests, it missed measured formation enthalpies by 0.05 eV per atom and volumes by 1.5% on average. Its competing phases and elements may have used any of our builds. Put on one zero, their energies agreed within 0.13 meV per atom in nine of ten, but about one magnetic run in fifty ended in another state."}, "notes": ["A learned potential took the relaxation's first steps, and DFT finished it. No distortion of lower symmetry was looked for, except any that an order of spins or orbitals brings, so the crystal may be unstable against one.", "The values with spin–orbit coupling rest on a further run, with no atom moved. All the others leave it out. In our tests on six compounds, our DFT code and VASP differed by 0.01 eV per atom on average in the coupling's effect on the formation energy.", "The hull is built from a list of measured and predicted phases of these elements, in the same method. Most of those were relaxed by a learned potential and then loosely by DFT, which in a few left the potential's cell as it was.", "In our tests the cohesive energies of 22 transition metals missed by 0.4 eV per atom on average, and a compound carries its elements' errors in proportion.", "The states at the Fermi level are averaged over about 0.1 eV.", "A label such as In1 counts that element's sites, in the structure's order.", "The formation energy is relative to double hcp La, fcc Pd (ferromagnetic in r²SCAN, unlike the real metal; the moments lower that metal by about 10 meV per Pd atom), fcc Au and tetragonal In.", "Our list of phases has no other structure of this formula, so none was compared."], "structure": {"origin_choice": 2, "cell": {"a": 4.63, "c": 11.001}, "sites": [["La", "2c", 0.25, 0.25, 0.2393], ["Pd", "2a", 0.75, 0.25, 0], ["Au", "2c", 0.25, 0.25, 0.6411], ["In", "2b", 0.75, 0.25, 0.5], ["In", "2c", 0.25, 0.25, 0.8838]], "relaxed_in": "r²SCAN", "before_relaxation": {"source": "a calculated one from the Open Quantum Materials Database", "space_group": "P4/nmm", "origin_choice": 2, "cell": {"a": 4.634, "c": 11.162}, "sites": [["La", "2c", 0.25, 0.25, 0.2389], ["Pd", "2a", 0.75, 0.25, 0], ["Au", "2c", 0.25, 0.25, 0.6428], ["In", "2b", 0.75, 0.25, 0.5], ["In", "2c", 0.25, 0.25, 0.8822]]}}, "values": {"formation_energy_eV_per_atom": -0.718, "energy_above_hull_meV_per_atom": 38, "cohesive_energy_eV_per_atom": 3.97, "band_gap_eV": 0.0, "states_at_fermi_level_per_eV_per_atom": 0.59, "unenhanced_sommerfeld_coefficient_mJ_per_K2_per_mol_of_atoms": 1.4, "density_g_per_cm3": 9.46, "volume_Å3_per_atom": 23.58, "magnetic_order": "none", "formation_energy_with_spin_orbit_eV_per_atom": -0.73, "band_gap_with_spin_orbit_eV": 0.0, "states_at_fermi_level_with_spin_orbit_per_eV_per_atom": 0.59, "dimensions_of_bonding": 3, "is_polar": false, "nearest_neighbours_Å": {"Pd–In": 2.64, "Au–In": 2.67, "La–Pd": 3.51}, "neighbours": {"La": "4 Pd at 3.51 Å, 4 Au at 3.53 Å and 8 In (4 at 3.54 and 4 at 3.69 Å)", "Pd": "4 In at 2.64 Å, 4 Pd at 3.27 Å and 4 La at 3.51 Å", "Au": "5 In (1 at 2.67 and 4 at 2.79 Å) and 4 La at 3.53 Å", "In1": "4 Au at 2.79 Å, 4 In at 3.27 Å and 4 La at 3.69 Å [distorted cuboctahedron]", "In2": "4 Pd at 2.64 Å, 1 Au at 2.67 Å and 4 La at 3.54 Å"}, "lowest_mixture_of_other_formulas": [{"formula": "LaAuIn", "space_group": "P-62m", "share_of_atoms": 0.464, "formation_energy_eV_per_atom": -0.866, "structure_is_from": "the Materials Project"}, {"formula": "Pd2In3", "space_group": "P-3m1", "share_of_atoms": 0.295, "formation_energy_eV_per_atom": -0.556, "structure_is_from": "the Materials Project"}, {"formula": "LaPd3In2", "space_group": "Pnma", "share_of_atoms": 0.164, "formation_energy_eV_per_atom": -0.795, "structure_is_by_analogy": true}, {"formula": "La4Au10In3", "space_group": "Cmce", "share_of_atoms": 0.077, "formation_energy_eV_per_atom": -0.781, "structure_is_by_analogy": true}], "energy_above_that_mixture_meV_per_atom": 38}, "notes_on_the_results": {"notes": ["No lower state came from starting with parallel or opposed spins."]}, "run_times": {"relaxation_and_ground_state": ["The learned potential PET-MAD, first guess at the structure, which DFT may not use (10 atoms): 10 s on 4 vCPUs (AMD EPYC).", "Our DFT code, r²SCAN single point, 9 runs: from 13 s (10 atoms, 128 k-points, light settings) to 44 s (20 atoms, 64 k-points, spin-polarised, light settings) on 4 vCPUs (Intel Xeon), summing to 4.2 min.", "Our DFT code, r²SCAN single point, 2 runs (20 atoms, 64 k-points, spin-polarised, light settings): 17 to 19 s each on 16 vCPUs (AMD EPYC).", "Our DFT code, r²SCAN relaxation, 2 runs (10 atoms, 5 steps): 11 s (192 k-points) and 13 s (384 k-points) on 16 vCPUs (AMD EPYC).", "Our DFT code, r²SCAN single point with band energies (10 atoms, 196 k-points, bands at 111 k-points): 10 s on 16 vCPUs (AMD EPYC).", "Our DFT code, r²SCAN single point with density of states (10 atoms, 147 k-points, 1,176-point k-mesh for the density of states): 12 s on 16 vCPUs (Intel Xeon).", "Our DFT code, r²SCAN+SOC single point with density of states (10 atoms, 147 k-points, 1,176-point k-mesh for the density of states): 34 s on 16 vCPUs (AMD EPYC).", "Together these used 48 vCPU-minutes."]}}